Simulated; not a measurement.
{"material": "amorphous SiO₂/largely crystalline HfO₂ with an oxide layer of Zr, at 10.9×10¹⁴ cations/cm²", "family": "thinner and thicker dipole layers between amorphous silica and largely crystalline hafnia", "design": {"dopant": "Zr", "codopant": null, "share": 50, "cations": 12}, "added_cations_1e14_per_cm2": {"Zr": 10.88}, "method": "Learned potentials made this structure. NEP89 quenched the two films, and PET-MAD relaxed them, and then, with every mass set to 25 u, melted the middle of the stack at 5000 K, held it at 3200 K for 4.5 ps, cooled it to 1400 K in 9 ps and then to 100 K, and relaxed it. r²SCAN at 500 eV (PAW, Γ point, dipole correction) then relaxed it for up to 12 steps, towards 0.12 eV/Å. Atoms tagged 0 stayed where the potentials put them, and those tagged 2 moved as one body. The undoped stacks' and crystalline oxides' values were calculated beforehand in the DFT code, with the same PAW files. A threshold shift is the vacuum step of a blank, which is the same stack with a layer of HfO₂, less this stack's. The blank's layer has as many cations as this one. What HSE06 adds to the blank is taken from a blank with eight. No cell was tested for whether bonds still join the silica to the hafnia.", "check_against_measurements": "At this dose the method failed its check. With La, Al and Y, mean shifts from the blank were 0.37 V off, where predicting no shift gives 0.29, though the three came out in the measured order. From the stack with no layer, which wasn't the check's zero, they were 0.20 V off. The measured values were interpolated or scaled from other doses, and the other elements and quantities are unchecked at this one. No measured shift was compared for Zr.", "limits": "There is no silicon channel, gate metal or fixed charge, and the layer was put at the interface by hand. The potentials have no explicit long-range electrostatics. PET-MAD's energies favour large dipoles more than r²SCAN's do, so it probably exaggerates differences between layers. The slab's free faces can set its gap. The melt's height is fixed by an assumed volume for each oxide, which the added thickness mostly repeats.", "note": "This is one small glass. Its step scatters from glass to glass by 0.6 to 1.2 V, depending on the layer, so only the mean of many is a prediction. A state's shares are as the DFT code divides it among the atoms, and another division would give other shares.", "zero_of_the_shifts": "The blank only adds HfO₂ to HfO₂, which should shift nothing, yet its vacuum step lies 0.41 ± 0.05 V from that of the stack with no layer, for an unknown cause. So the zero of these shifts is unsure by about that much, and those from the blank were mostly more negative than the measured ones. This layer's mean shift is negative from the blank and positive from the stack with no layer, so the calculation doesn't show which way it moves a threshold.", "threshold_shift_of_all_cells_V": {"mean": -0.118, "standard_error": 0.066, "cells": 128, "mean_from_the_stack_with_no_layer": 0.292}, "r2SCAN": {"vacuum_step_hafnia_less_silica_eV": -2.099, "slab_gap_eV": 3.978, "highest_filled_state_shares": {"O": 0.96, "Si": 0.03, "Hf": 0.0, "Zr": 0.02}, "lowest_empty_state_shares": {"O": 0.38, "Si": 0.0, "Hf": 0.1, "Zr": 0.51}, "threshold_shift_V": -0.448, "largest_force_left_eV_per_angstrom": 0.085, "dopants": {"Zr": {"effective_coordination_number": 4.97, "oxygen_bond_angstrom": 2.078, "share_of_its_oxygens_on_Si": 0.29, "share_of_its_oxygens_on_Hf": 0.37}}, "Si_O_Si_bridges": 43, "oxygens_on_one_Si": 10, "O_O_bonds": 0}, "structure_from_the_learned_potentials": {"cell_angstrom": [10.5, 10.5, 30.0], "elements": "O O Si O O O O Si Si O O Si O O O Si O O Si Si Si O O Si O O O Si O O Si Si O O O O O Si Si O O O Si Si O O Si O O Si O O O O O O O O O Si O Si Si O O O O Si Si O O Si Hf O O O Hf Hf O O O Hf O Hf O Hf Hf O O Hf Hf O O O O Hf O O O O Hf Hf O Hf Hf O O O O O O O O O Hf Hf Hf Hf O O O O O Hf O O Hf O O O O Hf O O O Hf Hf O O O Hf O O O Zr O Zr O O O Zr O O O Zr O Zr Zr Zr O O O Zr O O Zr O Zr O Zr O O O O O O O O O Zr", "tags": "100010111010110001101101111100110011101101010001000101011110010100001000112212121111212222222122211212122112112211121222122111111112122211221221111111111111111111111111111111111111", "positions_angstrom": [[1.347, 1.954, 12.704], [0.514, 7.755, 7.858], [7.578, 5.099, 5.896], [5.448, 2.96, 7.25], [9.802, 0.606, 11.516], [6.96, 9.418, 5.679], [1.056, 7.4, 11.818], [2.841, 2.062, 13.368], [2.986, 0.293, 9.47], [1.35, 4.02, 5.312], [3.825, 8.927, 15.382], [0.034, 3.964, 6.296], [1.727, 0.745, 10.421], [5.486, 9.257, 12.794], [3.249, 5.728, 5.542], [6.077, 6.374, 8.15], [7.47, 6.648, 5.322], [10.018, 6.256, 9.808], [0.868, 0.658, 11.81], [3.808, 7.034, 6.306], [6.33, 3.136, 10.392], [0.718, 4.839, 11.852], [5.039, 7.69, 5.478], [8.444, 10.255, 11.854], [2.746, 1.946, 14.986], [7.746, 10.251, 10.368], [7.414, 2.259, 9.558], [6.274, 5.804, 11.126], [6.71, 7.757, 7.583], [0.316, 5.029, 7.488], [7.856, 0.767, 9.104], [4.128, 9.839, 12.169], [4.504, 6.445, 7.68], [2.979, 3.756, 7.383], [0.671, 4.141, 15.192], [3.994, 10.052, 10.551], [3.427, 3.541, 13.09], [4.164, 3.02, 8.207], [0.8, 6.106, 10.868], [1.173, 7.796, 14.531], [4.05, 3.232, 5.059], [1.839, 6.033, 9.55], [5.555, 2.891, 5.644], [1.565, 8.334, 13.032], [9.461, 0.794, 8.49], [3.743, 1.508, 8.616], [9.966, 0.881, 6.961], [6.008, 2.448, 11.819], [0.534, 10.145, 6.648], [2.902, 4.169, 5.792], [2.411, 9.718, 8.388], [6.063, 6.557, 9.735], [6.595, 4.036, 5.132], [7.153, 4.506, 10.76], [0.008, 2.388, 6.684], [8.699, 8.722, 12.38], [6.874, 6.792, 12.26], [4.871, 5.277, 11.735], [1.093, 9.857, 12.759], [0.559, 6.25, 8.499], [9.084, 4.483, 5.731], [8.119, 7.406, 13.13], [1.488, 8.949, 7.302], [4.938, 3.541, 9.574], [8.576, 0.774, 6.151], [6.12, 1.372, 5.469], [6.996, 5.216, 7.432], [7.029, 0.372, 6.405], [4.505, 4.751, 13.223], [2.605, 8.134, 6.416], [6.599, 0.377, 8.03], [6.583, 7.89, 5.959], [1.841, 2.173, 19.509], [3.013, 9.09, 21.27], [6.554, 5.673, 24.932], [1.635, 0.425, 23.126], [4.379, 3.986, 20.826], [2.746, 9.172, 23.408], [5.51, 7.161, 16.203], [9.411, 3.923, 22.928], [0.599, 3.971, 19.122], [1.776, 5.673, 19.426], [8.43, 0.347, 19.112], [9.748, 3.934, 20.776], [4.111, 2.175, 24.897], [1.809, 9.156, 19.554], [0.159, 0.422, 24.514], [4.165, 0.426, 22.932], [9.36, 2.175, 24.888], [2.748, 2.175, 23.417], [7.996, 5.672, 23.405], [9.358, 5.678, 24.884], [6.555, 9.168, 24.933], [5.559, 5.744, 21.101], [1.302, 2.173, 24.941], [5.41, 0.419, 24.518], [4.162, 3.922, 22.933], [0.303, 9.169, 20.993], [3.032, 0.392, 19.458], [6.881, 3.92, 23.126], [4.428, 7.432, 20.842], [5.409, 7.42, 24.511], [3.009, 5.723, 21.186], [5.409, 3.921, 24.518], [7.997, 2.172, 23.41], [8.285, 5.678, 21.222], [7.176, 5.464, 17.399], [1.632, 3.923, 23.127], [8.289, 7.433, 19.232], [5.763, 7.439, 19.175], [9.409, 7.422, 22.921], [6.882, 0.421, 23.123], [8.421, 4.014, 19.224], [5.841, 4.232, 14.033], [6.971, 2.301, 19.654], [0.157, 3.923, 24.516], [7.029, 9.183, 19.575], [2.746, 5.674, 23.411], [1.301, 5.675, 24.935], [9.413, 0.426, 22.926], [0.317, 5.689, 20.952], [4.16, 7.42, 22.927], [6.554, 2.169, 24.937], [4.454, 0.465, 20.85], [0.31, 2.137, 20.904], [2.192, 8.882, 17.416], [9.692, 0.398, 20.75], [5.525, 2.214, 21.098], [5.553, 9.201, 20.996], [5.945, 0.527, 19.269], [3.017, 2.229, 21.246], [0.157, 7.422, 24.508], [8.291, 9.193, 21.222], [1.628, 7.423, 23.116], [4.112, 9.171, 24.883], [7.996, 9.172, 23.403], [6.983, 5.709, 19.59], [5.893, 1.926, 15.285], [6.88, 7.422, 23.116], [1.303, 9.17, 24.933], [9.69, 7.416, 20.753], [9.361, 9.173, 24.878], [4.11, 5.675, 24.888], [6.702, 9.074, 17.48], [7.101, 2.362, 13.499], [2.224, 2.004, 17.468], [10.113, 4.482, 13.466], [3.073, 3.94, 19.252], [8.125, 0.403, 16.065], [7.667, 0.543, 13.012], [2.179, 3.817, 16.487], [4.465, 10.408, 17.207], [9.903, 2.39, 17.244], [3.197, 8.551, 12.772], [2.638, 0.326, 16.251], [1.763, 5.771, 17.29], [6.015, 3.906, 16.125], [4.972, 7.825, 14.214], [7.786, 7.404, 16.625], [0.61, 7.439, 19.142], [4.002, 6.09, 13.983], [0.753, 0.008, 15.933], [0.686, 7.542, 16.514], [5.846, 4.003, 19.397], [9.509, 8.634, 16.898], [6.378, 0.702, 16.845], [7.379, 7.737, 14.586], [9.754, 0.403, 17.159], [9.568, 6.156, 16.582], [4.436, 8.348, 17.369], [8.308, 2.175, 21.209], [8.035, 3.811, 15.439], [6.842, 2.531, 17.587], [9.204, 6.255, 13.404], [3.687, 0.766, 12.855], [3.254, 7.496, 19.168], [0.541, 0.317, 19.048], [4.081, 4.2, 16.316], [8.814, 3.164, 12.966], [9.063, 4.161, 17.058]]}, "structure_after_r2SCAN": {"cell_angstrom": [10.5, 10.5, 30.0], "elements": "O O Si O O O O Si Si O O Si O O O Si O O Si Si Si O O Si O O O Si O O Si Si O O O O O Si Si O O O Si Si O O Si O O Si O O O O O O O O O Si O Si Si O O O O Si Si O O Si Hf O O O Hf Hf O O O Hf O Hf O Hf Hf O O Hf Hf O O O O Hf O O O O Hf Hf O Hf Hf O O O O O O O O O Hf Hf Hf Hf O O O O O Hf O O Hf O O O O Hf O O O Hf Hf O O O Hf O O O Zr O Zr O O O Zr O O O Zr O Zr Zr Zr O O O Zr O O Zr O Zr O Zr O O O O O O O O O Zr", "tags": "100010111010110001101101111100110011101101010001000101011110010100001000112212121111212222222122211212122112112211121222122111111112122211221221111111111111111111111111111111111111", "positions_angstrom": [[1.338, 2.049, 12.563], [0.514, 7.755, 7.858], [7.578, 5.099, 5.896], [5.448, 2.96, 7.25], [9.816, 0.649, 11.412], [6.96, 9.418, 5.679], [1.112, 7.48, 11.688], [2.843, 2.201, 13.175], [2.992, 0.31, 9.428], [1.35, 4.02, 5.312], [3.875, 9.034, 15.137], [0.034, 3.964, 6.296], [1.737, 0.804, 10.338], [5.539, 9.398, 12.718], [3.249, 5.728, 5.542], [6.077, 6.374, 8.15], [7.47, 6.648, 5.322], [10.039, 6.249, 9.816], [0.872, 0.726, 11.707], [3.808, 7.034, 6.306], [6.341, 3.167, 10.314], [0.804, 4.901, 11.865], [5.039, 7.69, 5.478], [8.466, 10.306, 11.765], [2.744, 2.228, 14.791], [7.707, 10.322, 10.328], [7.441, 2.337, 9.456], [6.271, 5.864, 11.08], [6.71, 7.757, 7.583], [0.316, 5.029, 7.488], [7.855, 0.816, 9.063], [4.173, 9.944, 12.089], [4.504, 6.445, 7.68], [2.979, 3.756, 7.383], [0.525, 4.238, 15.173], [4.037, 10.123, 10.487], [3.454, 3.635, 12.808], [4.164, 3.02, 8.207], [0.852, 6.13, 10.838], [1.251, 7.887, 14.371], [4.05, 3.232, 5.059], [1.862, 6.031, 9.51], [5.555, 2.891, 5.644], [1.633, 8.416, 12.882], [9.461, 0.794, 8.49], [3.743, 1.508, 8.616], [9.966, 0.881, 6.961], [6.01, 2.41, 11.698], [0.534, 10.145, 6.648], [2.902, 4.169, 5.792], [2.411, 9.718, 8.388], [6.136, 6.636, 9.708], [6.595, 4.036, 5.132], [7.123, 4.539, 10.765], [0.008, 2.388, 6.684], [8.755, 8.76, 12.208], [6.833, 6.868, 12.23], [4.807, 5.445, 11.585], [1.15, 9.937, 12.65], [0.559, 6.25, 8.499], [9.084, 4.483, 5.731], [8.163, 7.476, 12.98], [1.488, 8.949, 7.302], [4.936, 3.591, 9.545], [8.576, 0.774, 6.151], [6.12, 1.372, 5.469], [6.996, 5.216, 7.432], [7.029, 0.372, 6.405], [4.471, 4.869, 13.054], [2.605, 8.134, 6.416], [6.599, 0.377, 8.03], [6.583, 7.89, 5.959], [1.902, 2.343, 19.191], [3.105, 9.269, 20.92], [6.653, 5.878, 24.564], [1.734, 0.63, 22.758], [4.462, 4.177, 20.454], [2.845, 9.377, 23.04], [5.546, 7.265, 15.952], [9.511, 4.129, 22.559], [0.687, 4.16, 18.79], [1.868, 5.862, 19.1], [8.504, 0.507, 18.775], [9.84, 4.13, 20.42], [4.211, 2.38, 24.528], [1.889, 9.359, 19.229], [0.258, 0.627, 24.145], [4.264, 0.631, 22.564], [9.459, 2.38, 24.519], [2.848, 2.38, 23.048], [8.095, 5.878, 23.036], [9.458, 5.883, 24.515], [6.654, 9.373, 24.564], [5.648, 5.922, 20.749], [1.402, 2.378, 24.572], [5.509, 0.624, 24.149], [4.261, 4.127, 22.564], [0.38, 9.344, 20.655], [3.118, 0.578, 19.144], [6.98, 4.126, 22.757], [4.519, 7.618, 20.487], [5.508, 7.625, 24.142], [3.104, 5.917, 20.834], [5.509, 4.126, 24.15], [8.097, 2.377, 23.042], [8.374, 5.889, 20.86], [7.263, 5.604, 17.066], [1.731, 4.128, 22.758], [8.359, 7.62, 18.85], [5.85, 7.617, 18.842], [9.508, 7.627, 22.553], [6.981, 0.626, 22.754], [8.504, 4.205, 18.896], [5.862, 4.395, 13.795], [7.066, 2.513, 19.301], [0.256, 4.128, 24.147], [7.105, 9.383, 19.23], [2.845, 5.88, 23.042], [1.4, 5.88, 24.566], [9.512, 0.632, 22.557], [0.402, 5.895, 20.602], [4.259, 7.625, 22.558], [6.654, 2.374, 24.568], [4.559, 0.674, 20.49], [0.385, 2.328, 20.58], [2.251, 9.121, 17.129], [9.773, 0.586, 20.396], [5.62, 2.427, 20.744], [5.635, 9.4, 20.636], [6.034, 0.737, 18.92], [3.112, 2.434, 20.893], [0.256, 7.627, 24.139], [8.371, 9.376, 20.863], [1.728, 7.628, 22.747], [4.211, 9.376, 24.514], [8.095, 9.377, 23.034], [7.062, 5.882, 19.238], [5.899, 2.107, 15.032], [6.979, 7.627, 22.747], [1.403, 9.375, 24.564], [9.766, 7.607, 20.381], [9.46, 9.378, 24.51], [4.209, 5.88, 24.52], [6.751, 9.263, 17.152], [7.173, 2.424, 13.321], [2.305, 2.143, 17.191], [10.053, 4.496, 13.353], [3.142, 4.125, 18.891], [8.186, 0.628, 15.744], [7.726, 0.581, 12.95], [2.263, 3.949, 16.263], [4.525, 10.599, 16.895], [9.953, 2.509, 17.069], [3.262, 8.618, 12.615], [2.709, 0.473, 15.922], [1.883, 5.944, 17.0], [6.094, 4.122, 15.864], [5.008, 7.865, 14.0], [7.901, 7.583, 16.412], [0.682, 7.629, 18.775], [3.924, 6.164, 13.848], [0.822, 0.234, 15.598], [0.761, 7.667, 16.323], [5.909, 4.195, 19.018], [9.594, 8.829, 16.631], [6.433, 0.883, 16.543], [7.5, 7.878, 14.428], [9.81, 0.544, 16.827], [9.654, 6.339, 16.37], [4.503, 8.525, 17.07], [8.394, 2.364, 20.853], [8.147, 3.95, 15.076], [6.954, 2.722, 17.253], [9.221, 6.299, 13.198], [3.665, 0.835, 12.81], [3.325, 7.675, 18.833], [0.623, 0.504, 18.746], [4.165, 4.332, 16.069], [8.871, 3.164, 12.654], [9.201, 4.282, 16.699]]}, "run_times": ["melt and quench of 2 cells with the learned potential PET-MAD, 64 runs (180 atoms): 3,702 to 5,894 s each on 4 vCPUs (AMD EPYC, Intel Xeon).", "r²SCAN relaxation, 128 runs (180 atoms): 91 to 1,520 s each on 16 vCPUs (AMD EPYC, Intel Xeon).", "HSE06 single point, 4 runs (180 atoms): 464 to 622 s each on 16 vCPUs (AMD EPYC)."]}